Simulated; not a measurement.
{"formula": "Mg14MnCrO16", "space_group": "Pmmm", "property": "orbital make-up of the electronic states", "method": {"name": "r²SCAN+U (U = 1.7 eV on Mn and 1 eV on Cr), with Löwdin's projections of the states", "program": "our DFT code", "known_error": "In our tests on eleven compounds of Cr to Ni, VASP's U, which acts on other orbitals than our DFT code's, gave the d states 1 to 9 points more of the valence edge, in one made the lowest empty state another band's, and moved the d states' centre up by up to 0.4 eV and the anion's p down by up to 0.6 in the five where those were compared, while another choice of orbitals often changes a share by 10 to 60% of itself."}, "notes": ["Our DFT code projects the states on free atoms' orbitals, made orthogonal by Löwdin's method, and our own script averages over energy, so counts and shares are approximate.", "A shell's centre is the mean energy of the middle 80% of its filled states, over all its element's atoms, and its marks are the means around their 10% and 90% points. Its count includes its share of the bonds, so a formally empty shell has one too.", "What a shell has below the lowest energy that is counted, as in the 2s bands of N, O and F, is left out, so its count can be short.", "Energies are from the valence-band top, and states are counted down to −12 eV. A shell may have gaps between its marks, so its centre is a mean and needn't be a level. Weight in a distant band can pull a mark far out, and the centre too.", "The U lowers the filled states of the shell that it acts on and raises the empty ones, so these figures depend on its size.", "The shares of the highest filled and the lowest empty state are means over any states that are degenerate with them. Those within 0.3 eV can differ, since a flatter band nearby can outweigh that state.", "The rest of the states lies in shells that aren't named, such as most elements' outer s, or in no orbital, as between the atoms. At the lowest empty state it is so large that the named shells are a poor description. Most metals' empty p shells aren't projected on, so their neighbours' counts and shares take in part of that weight.", "The remaining notes are on the crystal's structure and ground state.", "In our tests on oxides, the gap in r²SCAN with a U missed measured ones by 0.5 eV on average, and was about as often too wide as too narrow.", "r²SCAN+U can choose the wrong magnetic order, or give one to a crystal that really has none."], "caution": "The crystal's structure or ground state is in some doubt; see the notes after the results.", "structure": {"cell": {"a": 4.22, "b": 8.42, "c": 8.57}, "sites": [["Mg", "1a", 0, 0, 0], ["Mg", "1e", 0, 0.5, 0], ["Mg", "2o", 0.5, 0.2501, 0], ["Mg", "2p", 0.5, 0.2518, 0.5], ["Mg", "2s", 0.5, 0, 0.2474], ["Mg", "2t", 0.5, 0.5, 0.2461], ["Mg", "4u", 0, 0.252, 0.2464], ["Mn", "1c", 0, 0, 0.5], ["Cr", "1g", 0, 0.5, 0.5], ["O", "1b", 0.5, 0, 0], ["O", "1d", 0.5, 0, 0.5], ["O", "1f", 0.5, 0.5, 0], ["O", "1h", 0.5, 0.5, 0.5], ["O", "2m", 0, 0.2478, 0], ["O", "2n", 0, 0.257, 0.5], ["O", "2q", 0, 0, 0.2438], ["O", "2r", 0, 0.5, 0.2346], ["O", "4v", 0.5, 0.2498, 0.2512]], "relaxed_in": "r²SCAN+U (U = 1.7 eV on Mn and 1 eV on Cr)", "starting_structure": "a calculated one from the Materials Project"}, "values": {"filled_shells": {"Mn 3d": {"electrons_per_atom": 5.2, "centre_eV": -4.58, "lower_mark_eV": -7.5, "upper_mark_eV": -2.2}, "Cr 3d": {"electrons_per_atom": 4.5, "centre_eV": -2.64, "lower_mark_eV": -6.9, "upper_mark_eV": -0.2}, "O 2p": {"electrons_per_atom": 5.5, "centre_eV": -5.78, "lower_mark_eV": -7.7, "upper_mark_eV": -4.4}}, "shares_within_0.3_eV_of_the_valence_band_top_percent": {"Cr 3d": 72, "O 2p": 21, "the rest": 7}, "shares_within_0.3_eV_of_the_conduction_band_bottom_percent": {"Cr 3d": 69, "O 2p": 14, "Mn 3d": 1, "the rest": 16}, "shares_of_the_highest_filled_state_percent": {"Cr 3d": 71, "O 2p": 22, "the rest": 7}, "shares_of_the_lowest_empty_state_percent": {"Cr 3d": 1, "the rest": 98}}, "ground_state": {"method": "r²SCAN+U", "program": "our DFT code", "energy_above_hull_meV_per_atom": 47, "magnetic_order": "antiferromagnetic"}, "notes_on_the_results": {"notes": ["The remaining notes are on the crystal's structure and ground state.", "The lowest calculated mixture of competing phases rests on the fitted energy of Mn, with which that metal's compounds are usually off by 0.1 eV for each of its atoms, and seldom by over 0.3. Alloys and other metal-rich compounds of Mn are left out in r²SCAN+U, and one of them might lower the mixture.", "In rougher runs, whose k-points may differ, another magnetic order lies only 0.2 meV per Mn or Cr atom below the one that is given, and has a gap in r²SCAN+U that is about 0.5 eV narrower.", "The electrons with a U may settle in several states, and this is the lowest that a search found in this cell."]}, "run_times": {"this_property": ["Our DFT code, r²SCAN+U single point with density of states (64 atoms, 48 k-points, 448-point k-mesh for the density of states, spin-polarised): 3.9 min on 16 vCPUs (AMD EPYC)."]}}